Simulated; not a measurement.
{"material": "amorphous Si₂N₂O", "defect": "interstitial Ca", "method": "These results are calculated by density functional theory, in the hybrid HSE06 unless a key names another functional. The film is modelled by 6 periodic cells, with no surface, which were chosen from 32 for a low energy, a wide gap and few dangling bonds. First the learned potential PET-MAD-S 1.6 quenched 1 from the melt at about 60 K/ps, with springs to keep hot anions from pairing; learned NEP potentials quenched 5 from the melt at about 4 K/ps and a chosen density, with springs against gas molecules, and the learned PET-MAD-S 1.6 annealed those. r²SCAN then aged each by keeping whichever of over 100 local disturbances lowered it, and r²SCAN+rVV10 relaxed it to zero stress. Plain r²SCAN then relaxed its atoms once more. Each site is a random hollow of a cell. The film only relaxes about the defect, and isn't melted or annealed with it, so an impurity that was there during growth may be bonded otherwise. The search can move the defect by a bond or more, and to another place at each charge. Our plane-wave PAW DFT code relaxed each charge at fixed volume and spin, first in r²SCAN (500 eV) from distorted starts and from the neighbouring charges' structures, and then in HSE06 (450 eV) from the best of those, at the k-point (¼, ¼, ¼), with Γ too for the band edges. Spin–orbit coupling and zero-point motion are left out. Charged cells have Kumagai and Oba's correction, and vertical levels that of Gake et al., both in our own code, with the film's dielectric constants from perturbation theory in r²SCAN, at Γ in one to three of its cells.", "known_error": "In our tests, mostly on vacancies, H and main-group guests in oxides and nitrides, a site's thermodynamic level in HSE06 moved by 0.05 eV in VASP at the same structures (root mean square), by 0.2 in a cell four times as large, and by 0.2 with 60% more starts, which moved a mean of six sites by 0.1. Most hardly moved, and a few by 1 eV or more. Those starts moved HSE06's vertical levels by 0.4 eV, and formation energies in both HSE06 and r²SCAN by 0.2, apart from two sites in Si₃N₄. Where we compared them, HSE06's gaps of such cells lay from about 1.5 eV under measured ones (SiO₂ and AlN) to about 1 over (Nb₂O₅), so whether a level near an edge is in a real film's gap isn't settled.", "check_against_measurements": "We found no measured level of an identified defect in an amorphous nitride. In HSE06, eleven vertical levels in amorphous oxides were 0.9 eV from measured absorption, photoemission and detrapping energies (root mean square), which misses our bar of 0.6, though an absorption also has the attraction that these leave out. The error in a change was 1.2 eV, against 2.1 for predicting none. HSE06's thermodynamic levels in two silicate glasses failed against redox potentials in melts: under 80% of pairs were in order, and changes were worse than predicting none. A melt compensates each charge and these cells don't, and the errors follow the defect's charge, by about 1 eV for each unit.", "definitions": "A level is the Fermi level at which two relaxed charges are equal in energy, whatever barrier lies between them. A vertical level keeps the atoms of its first charge, and has no attraction between electron and hole. Each method's edges are its own highest filled and lowest empty levels of the same cell with nothing added. They can be tail states, and they and the film's own traps can lie on the miscoordinated atoms that a fast quench leaves. U is the level at which a charge gains an electron less that at which it loses one. It is given only at sites where every carrier is on or beside the defect, and the spin on the Ca changes in both steps with no bond between anions made or broken, so its mean needn't be the difference of the mean levels. A carrier counts as spread if under about half of it lies in a sphere of 15 atoms' volume. So small a cell can't hold a shallow, hydrogen-like state. A state with no unpaired electron is spin-restricted. Each method has its own state of each charge, which is the lowest that it found, except that one with a spread carrier has to be 0.7 eV lower to count, and one with a carrier trapped elsewhere 0.5 eV. Charges that weren't tried can be lower, as the film itself can trap further carriers. A bond is any contact within 0.45 Å of the covalent radii's sum that no third atom bridges at over 80°. Formation energies have the Fermi level at the method's own valence edge, and exchange atoms with fcc Ca. They leave out what the glass itself gained, where undoing the defect shows a gain. If the Ca held all the change, its formal valence would be the charge. An atom's spin or share is that in its Voronoi cell.", "charges_tried": ["+2", "+1", "0"], "site": "6 of 6", "place_angstrom": [0.14, 7.51, 4.66], "the_host_cells_atoms_by_number_of_bonds_in_r2scan": {"N": {"3": 44}, "O": {"2": 20, "3": 2}, "Si": {"4": 42, "5": 2}}, "structure_before_relaxing_made_from_the_r2scan_host": {"lattice_angstrom": [[10.602, 0.083, -0.054], [0.084, 11.062, -0.032], [-0.054, -0.032, 10.816]], "positions_angstrom": {"N1": [1.18, 4.73, 6.43], "N2": [1.58, 5.72, 3.87], "N3": [7.95, 3.45, 2.6], "N4": [6.39, 2.63, 0.89], "N5": [0.71, 10.54, 4.69], "N6": [7.68, 6.04, 6.36], "N7": [5.09, 1.87, 3.32], "N8": [0.5, 0.35, 10.41], "N9": [1.75, 10.67, 7.6], "N10": [3.73, 3.99, 5.15], "N11": [10.57, 3.55, 3.62], "N12": [10.17, 7.51, 6.52], "N13": [0.47, 1.92, 6.33], "N14": [1.13, 6.64, 10.46], "N15": [5.77, 1.3, 9.47], "N16": [9.42, 2.08, 1.14], "N17": [5.32, 9.5, 9.59], "N18": [10.58, 5.58, 1.64], "N19": [3.13, 9.51, 5.32], "N20": [6.38, 7.42, 2.72], "N21": [7.07, 0.59, 7.64], "N22": [2.62, 10.17, 10.61], "N23": [6.09, 7.38, 8.45], "N24": [8.04, 8.15, 4.47], "N25": [5.72, 9.97, 3.44], "N26": [0.22, 8.9, 9.09], "N27": [7.38, 8.5, 0.16], "N28": [8.34, 10.9, 10.56], "N29": [8.08, 9.09, 7.98], "N30": [3.73, 8.57, 7.42], "N31": [8.54, 4.3, 10.58], "N32": [3.04, 10.73, 2.77], "N33": [9.77, 10.49, 6.89], "N34": [2.86, 6.34, 1.61], "N35": [1.71, 4.02, 0.22], "N36": [4.87, 0.29, 1.04], "N37": [4.46, 8.61, 1.33], "N38": [9.27, 6.07, 4.09], "N39": [8.59, 10.11, 2.65], "N40": [3.58, 7.42, 9.87], "N41": [3.68, 2.65, 10.72], "N42": [8.71, 1.93, 9.42], "N43": [9.44, 1.37, 3.97], "N44": [8.12, 6.32, 1.61], "O45": [0.46, 10.69, 2.09], "O46": [4.87, 2.58, 7.28], "O47": [5.35, 7.4, 5.78], "O48": [2.03, 2.79, 8.4], "O49": [5.41, 4.29, 3.02], "O50": [7.57, 10.56, 5.29], "O51": [3.0, 5.02, 9.05], "O52": [4.33, 0.14, 7.2], "O53": [5.16, 5.25, 7.16], "O54": [7.67, 3.92, 7.96], "O55": [6.46, 3.69, 5.6], "O56": [5.51, 6.3, 0.45], "O57": [1.63, 7.01, 8.02], "O58": [2.65, 6.65, 5.86], "O59": [9.03, 3.58, 5.77], "O60": [1.61, 8.43, 3.27], "O61": [1.81, 1.58, 1.53], "O62": [2.93, 3.52, 2.62], "O63": [3.9, 7.56, 3.81], "O64": [10.26, 3.92, 8.35], "O65": [10.0, 8.79, 0.72], "O66": [9.3, 6.73, 10.06], "Si67": [0.99, 6.46, 6.71], "Si68": [0.83, 3.27, 7.41], "Si69": [1.46, 5.56, 0.87], "Si70": [4.6, 0.22, 2.77], "Si71": [0.49, 0.11, 6.39], "Si72": [4.19, 3.35, 3.59], "Si73": [10.58, 5.25, 3.33], "Si74": [7.97, 6.9, 3.22], "Si75": [5.02, 3.87, 6.34], "Si76": [5.09, 8.48, 2.91], "Si77": [1.33, 10.3, 9.33], "Si78": [4.08, 7.1, 0.64], "Si79": [2.56, 2.9, 1.18], "Si80": [10.09, 2.6, 5.0], "Si81": [8.82, 3.58, 9.04], "Si82": [7.42, 0.81, 9.34], "Si83": [8.55, 9.61, 0.88], "Si84": [2.66, 3.58, 9.68], "Si85": [7.76, 4.31, 6.38], "Si86": [2.15, 9.88, 3.95], "Si87": [10.47, 7.86, 10.28], "Si88": [4.6, 8.18, 8.77], "Si89": [8.03, 3.11, 0.84], "Si90": [3.24, 10.12, 6.94], "Si91": [9.8, 8.94, 7.67], "Si92": [5.43, 1.14, 7.81], "Si93": [4.38, 9.95, 0.17], "Si94": [2.38, 5.04, 5.22], "Si95": [8.05, 10.49, 6.83], "Si96": [1.72, 11.09, 1.07], "Si97": [9.41, 2.57, 2.75], "Si98": [3.81, 7.97, 5.78], "Si99": [6.9, 8.67, 9.28], "Si100": [6.31, 2.99, 2.57], "Si101": [2.34, 6.48, 9.31], "Si102": [8.84, 7.02, 5.48], "Si103": [10.1, 10.91, 3.35], "Si104": [6.14, 6.57, 6.96], "Si105": [2.43, 7.05, 3.11], "Si106": [5.16, 1.74, 0.12], "Si107": [7.42, 9.69, 3.92], "Si108": [9.22, 5.72, 0.52], "Si109": [6.75, 7.16, 1.07], "Si110": [9.57, 1.02, 10.62], "Ca111": [0.14, 7.51, 4.66]}}, "gap_in_hse06_ev": 4.62, "gap_in_r2scan_ev": 3.67, "levels": [{"charges": "+2/+1", "above_valence_edge_in_hse06_ev": 1.98, "below_conduction_edge_in_hse06_ev": 2.64, "above_valence_edge_in_r2scan_ev": 1.31, "notes_on_hse06": ["Here a carrier lies mainly on the film's atoms beyond the defect's first neighbours at charge +1, in a trap that the film has anyway or that the defect made."]}, {"charges": "+1/0", "above_valence_edge_in_hse06_ev": 2.29, "below_conduction_edge_in_hse06_ev": 2.33, "above_valence_edge_in_r2scan_ev": 1.66, "notes_on_hse06": ["Here a carrier lies mainly on the film's atoms beyond the defect's first neighbours at charge +1 and 0, in a trap that the film has anyway or that the defect made."]}], "vertical_levels": [{"from_charge": "+2", "to_charge": "+1", "above_valence_edge_in_hse06_ev": 3.79, "below_conduction_edge_in_hse06_ev": 0.83}], "states_in_hse06": [{"charge": "+2", "unpaired_electrons": 0, "lowest_of_the_charges_tried_at_fermi_levels": "below 1.98 eV", "formation_energy_in_r2scan_ev": -4.49, "correction_included_in_hse06_ev": 1.55, "bonds_of_the_added_Ca": "O at 2.19, O at 2.26, N at 2.47, N at 2.58, N at 2.58, N at 2.75, O at 2.81 Å", "other_minima": [{"uncorrected_energy_over_this_in_hse06_ev": 1.03, "unpaired_electrons": 0}], "unpaired_electrons_tried_in_either_method": [0], "starts": {"HSE06": 2, "r²SCAN": 8}, "largest_force_ev_per_angstrom": 0.025, "relaxed_positions_of_atoms_that_moved_over_0.15_angstrom": {"Si74": [7.83, 6.76, 3.26], "Ca111": [-0.42, 8.07, 2.9]}}, {"charge": "+1", "unpaired_electrons": 1, "carriers": "some trapped elsewhere in the film", "lowest_of_the_charges_tried_at_fermi_levels": "above 1.98 eV and below 2.29 eV", "formation_energy_in_r2scan_ev": -3.18, "correction_included_in_hse06_ev": 0.6, "bonds_of_the_added_Ca": "O at 2.25, O at 2.32, N at 2.44, N at 2.46, N at 2.54, N at 2.62, N at 2.80 Å", "atoms_with_most_spin": [{"atom": "Si74", "spin": 0.61, "from_the_added_atom_angstrom": 3.1, "bonds": "N at 1.67, N at 1.78, N at 1.80 Å"}], "other_minima": [{"uncorrected_energy_over_this_in_hse06_ev": 0.34, "unpaired_electrons": 1}, {"uncorrected_energy_over_this_in_hse06_ev": 0.66, "unpaired_electrons": 1, "carriers": "on or beside the defect"}], "unpaired_electrons_tried_in_either_method": [1], "starts": {"HSE06": 3, "r²SCAN": 18}, "largest_force_ev_per_angstrom": 0.015, "relaxed_positions_of_atoms_that_moved_over_0.15_angstrom": {"N2": [1.91, 5.57, 3.86], "N8": [0.41, 0.44, 10.25], "N10": [3.79, 3.86, 5.21], "N12": [9.82, 7.55, 6.8], "N18": [10.61, 5.77, 1.83], "N19": [3.06, 9.36, 5.4], "N20": [6.1, 7.63, 2.62], "N22": [2.53, 10.24, 10.5], "N24": [8.08, 7.98, 4.31], "N25": [5.91, 10.06, 3.31], "N29": [7.99, 9.27, 8.08], "N32": [3.44, 10.39, 2.99], "N37": [4.32, 8.67, 1.19], "N38": [10.19, 6.23, 4.82], "N39": [8.74, 10.06, 2.64], "N40": [3.46, 7.34, 9.75], "N42": [8.57, 2.08, 9.54], "N44": [8.02, 6.45, 1.78], "O47": [5.48, 7.48, 5.8], "O50": [7.63, 10.38, 5.29], "O51": [2.86, 4.96, 8.98], "O55": [6.48, 3.55, 5.69], "O56": [5.52, 6.42, 0.35], "O57": [1.42, 6.8, 7.75], "O58": [3.07, 6.46, 5.89], "O61": [2.0, 1.45, 1.53], "O66": [9.2, 6.78, 10.23], "Si67": [0.45, 6.26, 6.54], "Si70": [4.76, 0.28, 2.77], "Si73": [10.88, 5.22, 3.53], "Si74": [7.26, 6.69, 3.36], "Si76": [4.82, 8.8, 2.83], "Si91": [9.68, 8.98, 7.76], "Si94": [2.55, 5.03, 5.37], "Si96": [1.55, 11.19, 0.78], "Si101": [2.2, 6.44, 9.1], "Si103": [10.2, 11.02, 3.29], "Si105": [2.61, 6.95, 3.11], "Si108": [9.15, 5.78, 0.72], "Si109": [6.68, 7.31, 1.07], "Ca111": [-0.54, 7.93, 2.95]}}, {"charge": "0", "unpaired_electrons": 0, "carriers": "some trapped elsewhere in the film", "lowest_of_the_charges_tried_at_fermi_levels": "above 2.29 eV", "formation_energy_in_r2scan_ev": -1.52, "bonds_of_the_added_Ca": "O at 2.29, O at 2.33, N at 2.38, N at 2.49, N at 2.58, N at 2.60, N at 2.80 Å", "trapped_pairs": [{"what": "a pair of electrons", "mainly_on": [{"atom": "Si74", "share": 0.46, "from_the_added_atom_angstrom": 3.1, "bonds": "N at 1.74, N at 1.83, N at 2.02 Å"}, {"atom": "N24", "share": 0.11, "from_the_added_atom_angstrom": 2.4, "bonds": "Si at 1.70, Si at 1.74, Si at 2.02, Ca at 2.38 Å"}]}], "other_minima": [{"uncorrected_energy_over_this_in_hse06_ev": 0.79, "unpaired_electrons": 2}], "unpaired_electrons_tried_in_either_method": [0, 2], "starts": {"HSE06": 3, "r²SCAN": 32}, "largest_force_ev_per_angstrom": 0.019, "relaxed_positions_of_atoms_that_moved_over_0.15_angstrom": {"N2": [1.94, 5.58, 3.85], "N10": [3.81, 3.87, 5.21], "N12": [9.82, 7.56, 6.78], "N18": [10.66, 5.76, 1.81], "N20": [6.23, 7.44, 2.64], "N24": [8.14, 8.07, 4.32], "N29": [7.98, 9.27, 8.09], "N32": [3.17, 10.71, 2.9], "N38": [10.23, 6.25, 4.81], "N40": [3.47, 7.37, 9.76], "O47": [5.5, 7.51, 5.82], "O56": [5.55, 6.42, 0.32], "O57": [1.44, 6.8, 7.75], "O58": [3.08, 6.5, 5.87], "O62": [2.97, 3.38, 2.68], "Si67": [0.46, 6.29, 6.53], "Si73": [10.89, 5.23, 3.53], "Si74": [7.41, 6.42, 3.39], "Si91": [9.68, 8.97, 7.74], "Si94": [2.57, 5.05, 5.36], "Si96": [1.6, 11.15, 0.88], "Si101": [2.22, 6.46, 9.1], "Si105": [2.62, 6.97, 3.11], "Ca111": [-0.55, 7.94, 2.96]}}]}